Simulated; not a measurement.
{"formula": "Sc4IrAu2Zn", "space_group": "R-3m", "property": "optical response and colour of a metal", "method": {"name": "r²SCAN", "program": "dft", "known_error": "In our tests on 21 metals, its reflectance near 633 nm missed the measured one by 4 percentage points in the median, but by 19 to 28 in copper, TiN and AuAl₂, and in an earlier test by 38 in VN."}, "notes": ["The spectrum is that of independent particles, without local fields or spin–orbit coupling. The free electrons' damping isn't calculated, but taken as 0.1 eV. The transitions between bands are smeared by 0.1 eV, and their lifetimes, which would smooth peaks and dips, are left out.", "A reflectance is a flat surface's at normal incidence, and the colour is that of its mirror reflection in daylight. They and ε are means over polarisations. The film is free-standing and has that mean ε, and the sunlight is AM1.5G. The sphere is far smaller than the wavelength, and a value for a range is a mean over photon energy.", "r²SCAN puts the filled d bands of Au too high, so any transitions from them begin too low, in a true metal by some tenths of an eV.", "The lowest plasmon is taken as the first energy at which ε₁ rises through zero with an ε₂ under 2, or under 5 if that zero is sharp. The strongest peak of energy loss can lie far higher. Over 8 eV ε₁ often grazes zero, so the plasmon can be many eV wide, and another zero could have counted. Its energy hasn't been tested against measurement."], "structure": {"cell": {"a": 4.714, "c": 23.075}, "sites": [["Sc", "6c", 0, 0, 0.1194], ["Sc", "6c", 0, 0, 0.3704], ["Ir", "3a", 0, 0, 0], ["Au", "6c", 0, 0, 0.2424], ["Zn", "3b", 0, 0, 0.5]], "relaxed_in": "r²SCAN", "starting_structure": "a calculated one from the Alexandria database"}, "values": {"unscreened_plasma_energy_of_free_electrons_eV": 4.53, "least_unscreened_plasma_energy_over_polarisations_eV": 4.14, "polarisation_of_plasmon_and_onset": "across c", "lowest_plasmon_eV": 12.62, "interband_onset_eV": null, "reflectance_percent": {"450 nm": 36, "550 nm": 42, "633 nm": 50, "650 nm": 51}, "permittivity_at_633_nm": {"ε1": -2.5, "ε2": 11}, "interband_ε2": {"0.5 eV": 62, "0.75 eV": 37, "1 eV": 25, "1.25 eV": 18, "1.5 eV": 14, "2 eV": 11, "3 eV": 9.4, "5 eV": 9.2}, "plasmonic_quality_−ε1/ε2_at_633_nm": 0.22, "colour_CIELAB": {"L*": 72, "a*": 4, "b*": 8, "C*": 9}, "sunlight_absorbed_by_an_opaque_piece_percent": 42, "daylight_through_a_10_nm_film_percent": 41, "width_of_hyperbolic_range_eV": 0.0, "absorption_of_a_small_sphere_in_water_um2_per_um3": {"400 to 700 nm": 22, "700 to 1350 nm": 7.3}, "mean_interband_ε2_from_800_to_2500_nm": 28}, "ground_state": {"method": "r²SCAN", "program": "dft", "energy_above_hull_meV_per_atom": 18, "magnetic_order": "none"}, "notes_on_the_results": {"notes": ["The free electrons' plasma energy is 4.53 eV (4.7 across c and 4.1 along c). The plasmon is given for light polarised across c, where the crystal conducts best. That polarisation's ε₁ first rises through zero at 2.31 eV, but with an ε₂ of 8.1 that is too damped to count as a plasmon. The lowest zero that is sharp, or has little loss, is the plasmon at 12.62 eV.", "Up to 8 eV, the mean ε₂ of the transitions between bands has a local peak of 12 at 4.4 eV. For light polarised across c, the ε₂ of the transitions between bands is already over 1 at 0.3 eV, the lowest energy that is looked at, so no onset is given. A clear window, in which it stays under 1 just above the plasmon, is looked for only where the plasmon lies under 5 eV.", "The absorption of a small sphere of it in water has no strong, clear peak between 0.5 and 5 eV, but rises to 54 μm² per μm³ by 5 eV. The sphere's plasmon needs ε₁ near −3.5 and a small ε₂."]}, "run_times": {"this_property": ["r²SCAN single point with independent-particle optics (8 atoms, 500 k-points, 126 bands, k·p interpolation between the k-points): 94 s on 4 vCPUs (AMD EPYC)."]}}